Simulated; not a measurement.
{"formula": "SrMg2InGe", "space_group": "I4mm", "property": "surface energy and work function", "of": {"face": "(1 0 1)", "terminations": ["Mg, with In at 0.64 Å beneath it as cut", "Sr, with Mg at 1.13 Å beneath it as cut"]}, "method": {"name": "r²SCAN on a slab", "program": "dft", "known_error": "In our r²SCAN tests, work functions were 0.2 eV too low on average and up to 0.7 (37 faces of 16 crystals), and five elements' mean surface energies within 21% of measurement; compounds' are untested."}, "notes": ["The surface stress is rough: in our test on one face of a metal, it went from 0.8 to 1.9 N/m with the mesh and the thickness.", "The cut breaks 13.4 Sr–Mg (3.68 to 3.94 Å), 6.7 Mg–Mg (3.23 Å), 6.7 Sr–Ge (3.49 Å), 6.7 Sr–In (3.52 Å), 3.4 Mg–Ge (2.78 Å) and 3.4 Mg–In (2.92 Å) bonds per nm², for the two new faces together.", "The slab's two sides differ, so its energy and stress are their means, and any pair of numbers is in the order of the terminations.", "The slab is bare and stoichiometric. A learned potential (PET-OMat) chose its cut and starting positions, from which r²SCAN relaxed it, with its middle held. A reconstruction may have been missed, and no other thickness was tried."], "values": {"mean_surface_energy_J_per_m2": 0.84, "work_function_eV": [3.53, 2.11], "mean_tensile_surface_stress_averaged_over_directions_N_per_m": 0.3, "outer_atoms_move_out_from_slab_middle_A": [{"Mg": -0.24}, {"Sr": -0.31}]}, "structure": {"cell": {"a": 4.573, "c": 12.198}, "sites": [["Sr", "2a", 0, 0, 0], ["Mg", "4b", 0, 0.5, 0.2366], ["In", "2a", 0, 0, 0.3854], ["Ge", "2a", 0, 0, 0.6074]], "relaxed_in": "r²SCAN", "starting_structure": "a calculated one from the Open Quantum Materials Database", "slab": {"atoms": 20, "thickness_A": 17.1, "surface_cell": {"a": 4.57, "b": 6.9, "gamma": 109.3}}}, "ground_state": {"method": "r²SCAN", "program": "dft", "energy_above_hull_meV_per_atom": 14, "magnetic_order": "none"}, "notes_on_the_results": {"notes": ["Another cut of this face gives 0.84 J/m², as the mean of its two sides."]}, "run_times": {"this_property": ["The learned potential PET-OMat, first guess at the structure, which DFT may not use (5 atoms): 9 s on 4 vCPUs (AMD EPYC).", "The learned potential PET-OMat, screening and relaxations of candidate slabs, 3 runs (at most 112 atoms): from 37 s (1 face) to 2.8 min (12 faces) on 16 vCPUs, summing to 4.1 min.", "r²SCAN relaxation in a fixed cell, 5 runs (cell with vacuum): from 23 s (15 atoms, 64 k-points, 5 steps) to 2.6 min (40 atoms, 24 k-points, 5 steps) on 16 vCPUs (Intel Xeon), summing to 6.3 min.", "r²SCAN single point, 6 runs: from 54 s (10 atoms, 768 k-points) to 2.2 min (40 atoms, 48 k-points, cell with vacuum) on 16 vCPUs (Intel Xeon), summing to 8.9 min.", "r²SCAN single point, 4 runs: from 69 s to 2.0 min (both of those: 5 atoms, 1,584 k-points) on 4 vCPUs (Intel Xeon), summing to 6.0 min.", "Together these used 5.6 vCPU-hours.", "These runs were for 5 cuts of its faces together."]}}